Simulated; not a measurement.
{"formula": "SrPdAu2Ge", "space_group": "Imm2", "property": "plasma frequency and Fermi velocity", "method": {"name": "r²SCAN", "program": "The DFT code and BoltzTraP2 26.3.1", "known_error": "In our tests on 28 metals, its plasma frequencies missed the measured ones by 13% in the median and were mostly too high, most of all in the magnets Fe and FeSn, at 1.7 and 2.6 times the measured."}, "notes": ["BoltzTraP2 interpolated the bands from 787 irreducible k-points. The sums over the Fermi surface are at 300 K, without spin–orbit coupling. The plasma frequency is Drude's, unscreened. All electrons are taken to have one mean free path λ, which isn't calculated. Correlations that make electrons heavier are left out."], "structure": {"cell": {"a": 4.22, "b": 4.448, "c": 11.206}, "sites": [["Sr", "2a", 0, 0, 0], ["Pd", "2b", 0, 0.5, 0.2462], ["Au", "2a", 0, 0, 0.4047], ["Au", "2b", 0, 0.5, 0.7399], ["Ge", "2a", 0, 0, 0.6297]], "relaxed_in": "r²SCAN", "starting_structure": "a calculated one from the Alexandria database"}, "values": {"plasma_frequency_eV": 4.97, "rms_fermi_velocity_1e5_m_per_s": 7.11, "resistivity_times_mean_free_path_1e-16_ohm_m2": 14.8, "lowest_plasma_frequency_eV": 4.57, "highest_plasma_frequency_eV": 5.21, "resistivity_times_mean_free_path_along_best_axis_1e-16_ohm_m2": 13.6, "resistivity_times_mean_free_path_along_worst_axis_1e-16_ohm_m2": 16.4}, "ground_state": {"method": "r²SCAN", "program": "dft", "energy_above_hull_meV_per_atom": 62, "magnetic_order": "none"}, "notes_on_the_results": {"notes": ["The plasma frequency is 5.21 eV along c, 5.10 along a and 4.57 along b, with a root mean square of 4.97. On their own k-mesh, these sums have 0.39 states per eV and atom at the Fermi level.", "The resistivity times λ is 13.6 × 10⁻¹⁶ Ω m² along a, 14.8 along c and 16.4 along b, with a harmonic mean of 14.8."]}, "run_times": {"this_property": ["r²SCAN single point with band energies, 4 runs (5 atoms, 480 k-points): from 31 s (bands at 152 k-points) to 62 s (bands at 320 k-points) on 4 vCPUs (Intel Xeon), summing to 3.1 min.", "r²SCAN single point with band energies (5 atoms, 480 k-points, bands at 787 k-points): 22 s on 16 vCPUs (Intel Xeon).", "BoltzTraP2, band interpolation and Boltzmann transport, 3 runs (5 atoms): from 8 s (4 bands, 152 irreducible k-points) to 11 s (5 bands, 322 irreducible k-points) on 4 vCPUs (AMD EPYC), summing to 29 s.", "Together these used 20 vCPU-minutes."]}}